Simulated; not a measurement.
{"film": "amorphous InGaZnO₄", "defect": "one added H", "series": "Added H atoms in amorphous InGaZnO₄, from site to site", "method": "Plane-wave PAW DFT in our DFT code, at the one k-point (¼, ¼, ¼) and at the film's own fixed lattice. r²SCAN found the structures, with the middle of a smooth cutoff at 330 eV in the searches and then at 540 eV. HSE06, DD-PBE0 and HISS are single points at those structures, at 510 eV. DD-PBE0 has 1/ε∞ = 0.276 of exact exchange, by the film's calculated ε∞, and HISS is a double range-separated hybrid. An even number of electrons was relaxed without spin, and then tested for a lower magnetic state in r²SCAN, but in the hybrids only at saddles with a narrow gap. \"HSE06, relaxed\" is no single point, but has each structure converged again in HSE06. At each charge DFT relaxed starting structures about the site, and for a full shell that stayed there a learned potential proposed more. The lowest form at the site was taken, which needn't be the lowest in the cell. Where hops were searched, it then settled, step by step, into any lower minimum that it reaches with its electrons kept, either over less than 0.2 eV or, if that minimum is no hop away, by a way no higher than its lowest hop. Values are for the settled form unless they say otherwise. H was searched throughout one sphere, of radius 3.5 Å about an O, so its forms lie at different places. At +1 it's a hydroxyl. At −1 it was searched as H⁻ on metal, and separately as a hydroxyl beside two electrons that metals trap within 4.2 Å of the H, and a level takes the lower of those in each method unless it says otherwise. That second search mostly began by drawing two metals together as the O between them made way. It had no learned potential, hops or settling, so how fast its form arises is unknown, and charge 0 wasn't started from it. A formation energy has the Fermi level at the conduction edge, counts O from ½O₂ and H from ½H₂ at rest, and has Kumagai and Oba's correction for a charge's images. A level (q/q′) is the Fermi level at which those charges tie. Levels are counted from the same method's conduction edge in the perfect cell, with its atoms at rest, so a negative one is in the gap and a positive one in the band. That edge is at Γ, from a 2×2×2 mesh. Electrons that spread over more than a quarter of the atoms are the band's, and give no value. Atoms' shares and charges, lengths and harmonic wavenumbers are r²SCAN's. A free energy adds the ideal gas and three modes for each atom that comes or goes, and no other change in the film's vibrations or edges. To see whether the glass itself had relaxed, each full shell's form was undone, with any missing O put back in the best of up to 25 holes. A form one hop away wasn't, and may include such a gain. It's the end of one of the lowest few hops, and others may end lower. In, Ga and Zn count as bonded to O within 2.65, 2.35 and 2.5 Å, and to H within 2.45, 2.2 and 2.25. A bond to O is broken or made if it passes that by 0.15 Å on both sides. Coordinates are in Å from the O, the vacant site, the H or the middle of two H.", "film's_making": "The film is modelled by 8 cubic, periodic and stoichiometric cells of 168 atoms, with no surface and no hydrogen of their own. A learned potential cooled each from a melt, at 10 K/ps from 1,900 to 700 K, at no pressure. r²SCAN relaxed the cells to zero pressure, though a cube keeps a shear stress of about 1 GPa, and aged them: it put a vacancy (neutral, and +2) or a proton at each O, or a hydride beside each metal atom, relaxed, undid that and relaxed again, and kept any form that was over 0.04 eV lower with no O–O or metal–metal bond. A wider search can still find lower ones. A sputtered or ALD film isn't made so, and its structure may differ.", "known_errors": "At 34 sites r²SCAN's search was repeated with twice the effort and another seed. Of their 60 forms, 49 kept their energy within 0.05 eV. Seven came out lower, by up to 0.4 eV (about 30% of r²SCAN's gap), and four higher, by up to 0.75. Forms in five compositions were relaxed again in cells eight times as large, in r²SCAN at the lower cutoff and with no new search. Some bare vacancies then gave their electrons to the band, and fell by 0.4 to 1.5 eV (30% of r²SCAN's gap or more), so the small cell can hold forms that a film wouldn't. They were all three neutral ones whose filled level lay within 0.3 eV of the conduction edge, three of 13 from there to 0.7, and seven of nine at +1 within 0.6, but none of 13 deeper forms. With electrons kept at the defect, 39 levels moved by 0.05 eV (root mean square; 4% of that gap), and 81 formation energies by 0.06, but 20 others, in which more than five atoms move over 0.5 Å, by 0.18 (15%). At the same structures, 16 r²SCAN levels differed in VASP by 0.04 eV, and 40 formation energies by 0.07 (root mean squares; 3 and 5% of the gap). From each method's conduction edge, 29 levels lay on average 0.57 eV higher in r²SCAN than in the RPA with G₀W₀'s edge, and 0.40 higher in HSE06 (19 and 14% of G₀W₀'s gap). DD-PBE0's and HISS's differed from the RPA's by 2 and 5% of it (root mean squares), though their gaps are 17% wider. Those tests were made before the hydroxyl was searched at −1. With about twice the starts its energy stayed within 0.05 eV at 17 of 24 sites, fell at six, by up to 0.3 eV (about 25% of r²SCAN's gap), and rose at one, by 0.4. A site then also starts from the whole cell's other minima, which lowered about one in eight, by a median of 0.3 eV and up to 1.2. Others may be missed by as much. In cells eight times as large, 20 forms with two electrons trapped beside one H were relaxed again too. Five of the nine whose filled level lay over r²SCAN's conduction edge or within 0.3 eV of it gave them to the band, but none of 11 deeper ones. With their electrons kept, their levels moved by 0.05 eV (root mean square; 3% of r²SCAN's gap). With the hydroxyl, 13 r²SCAN levels differed in VASP by 0.02 eV (2% of the gap), and 11 lay on average 0.57 eV over the RPA's, HSE06's 0.36 over, DD-PBE0's 0.04 under and HISS's 0.06 over (19, 12, 1 and 2% of G₀W₀'s gap). The correction for images puts its whole charge at the H, which by a model of two point charges lowers its level by about 0.02 eV.", "lab_check": "We found no measured thermodynamic level or formation energy of this defect in an amorphous film, so those and their trends with composition are unchecked. r²SCAN and HSE06 make H a shallow donor in crystalline ZnO, In₂O₃ and β-Ga₂O₃, as H or muonium is observed to be, while DD-PBE0 and HISS put its (+1/−1) level 0.3 eV under β-Ga₂O₃'s conduction edge. In dense amorphous InGaZnO₄ each method makes the lowest H⁺ stabler than the lowest H⁻ up to the conduction edge, in all eight cells, and in HSE06 no neutral atom was stable at any of 58 sites, as measured carriers and muons imply. A hydroxyl beside two trapped electrons, which was searched after that check, is stabler than the cell's lowest H⁺ at the edge in one of them in DD-PBE0 and HISS, and in none in r²SCAN or HSE06. With no bar set, H⁻'s filled level there (at the 50 or so sites where it stood out from the valence band) was on average 27% shallower in HSE06 than a measured state that grows with H but may be OH's, and 3 to 6% deeper in HISS and DD-PBE0. Five of hydrogen's harmonic wavenumbers in crystalline ZnO and In₂O₃ were 5.3% from measured ones in r²SCAN (root mean square, with the stretches' anharmonicity taken out), which just misses our bar of 5%. HSE06's gap of amorphous InGaZnO₄ is 21% under measured ones, and DD-PBE0's and HISS's are 8 to 9% over.", "cell": {"atoms": "In24 Ga24 Zn24 O96", "side_Å": 12.85, "film's_density_g/cm³": 5.84}, "site": "cell 7, site 145, an O that was chosen at random, apart from its cell's others", "cell's_gap_eV": {"r²SCAN": 1.25, "HSE06": 2.35, "DD-PBE0": 3.3, "HISS": 3.25, "HSE06, relaxed": 2.42}, "calculated_static_permittivity_in_the_correction": 13.1, "charges": [{"charge": "+1", "starting_structures": "57, of which 19 went to another place or bonding", "hydrogen_is": "a hydroxyl", "hydrogen": [{"nearest_O_Å": 0.978, "next_O_Å": 1.96, "between_those_O_Å": 2.8, "nearest_O's_metals": "Ga at 1.85 Å (4 O), Zn at 1.99 Å (5 O)", "Bader_charge_e": 0.63}], "from_the_chosen_site_Å": 2.58, "film's_change": {"furthest_move": "In by 2.03 Å", "move_over_0.5_Å": "2 In, 6 O and 1 Zn", "bonds_broken": "4 In–O and 4 Zn–O", "bonds_made": "5 In–O and 3 Zn–O"}, "atoms_within_3.5_Å_xyz": "H 0.00 0.00 0.00; O 0.01 0.98 -0.03; O -0.09 -1.59 -1.14; Ga -1.65 1.75 -0.27; Zn 1.14 1.96 1.29; In -0.48 -0.33 -2.70; O -2.55 -1.24 0.43; O 2.48 -1.55 0.18; O -2.36 0.70 -1.59; O 1.94 0.44 2.25; O -0.13 -2.48 1.81; Ga 1.69 -2.17 -1.38; In -1.35 -2.83 0.05; O 1.98 -0.69 -2.65; Zn 3.04 0.53 -1.63", "H's_wavenumbers_cm⁻¹": [3493, 1028, 655], "of_which_the_images'_correction_in_r²SCAN_eV": 0.07}, {"charge": "0", "searched_without": "any start from the hydroxyl beside trapped electrons, which with one electron may be a form too, and the lowest", "starting_structures": "2, of which 1 gave electrons to the conduction band", "hydrogen_is": "H on metal", "hydrogen": [{"nearest_O_Å": 2.516, "its_metals": "Zn at 1.75 Å (4 O)", "Bader_charge_e": -0.1}], "from_the_chosen_site_Å": 2.84, "film's_change": {"furthest_move": "O by 0.82 Å", "move_over_0.5_Å": "1 O and 1 Zn", "bonds_broken": "1 Zn–O", "bonds_made": "1 In–O and 1 Zn–O"}}, {"charge": "−1", "searched_as": "H⁻ on metal", "starting_structures": "45, of which 16 went to another place or bonding and 6 gave electrons to the conduction band", "hydrogen_is": "H on metal", "hydrogen": [{"nearest_O_Å": 2.538, "its_metals": "Zn at 1.63 Å (3 O), Zn at 1.68 Å (4 O)", "Bader_charge_e": -0.44}], "from_the_chosen_site_Å": 2.99, "film's_change": {"furthest_move": "O by 0.92 Å", "move_over_0.5_Å": "1 O", "bonds_broken": "2 In–O and 2 Zn–O", "bonds_made": "1 In–O and 1 Zn–O"}, "atoms_within_3.5_Å_xyz": "H 0.00 0.00 0.00; Zn 1.33 -0.56 -0.76; Zn -0.09 0.53 1.59; O -1.96 -0.30 1.58; O -0.02 2.52 0.59; O -1.02 0.27 -2.47; O 2.67 -0.56 0.66; O 0.71 -1.98 -1.97; O 1.79 0.87 -2.14; O 0.60 -0.82 2.86; O 0.88 -2.78 0.91; In 1.39 2.65 -1.13; In -1.79 -1.59 -2.17; Ga -3.20 0.54 0.48; In -1.93 -2.36 1.24; O -1.44 -2.93 -0.66; O -2.70 2.08 -0.44; O 1.40 1.70 2.66; Ga 2.09 -1.81 2.07", "H's_wavenumbers_cm⁻¹": [1743, 1007, 576], "highest_filled_Kohn–Sham_level_with_over_8%_on_H,_where_near_or_over_the_valence_edge_eV": {"r²SCAN": -1.08, "HSE06": -2.07, "DD-PBE0": -2.99, "HISS": -2.87, "HSE06, relaxed": -2.14}, "of_which_the_images'_correction_in_r²SCAN_eV": 0.08, "a_lower_form_one_hop_away": {"hop": "H moves among the metals", "barrier_in_r²SCAN_eV": 1.11}, "to_add_for_a_free_energy_eV": {"for its H, against 0.05 bar of H₂": {"100 °C": 0.32}}}, {"charge": "−1", "searched_as": "a hydroxyl beside two trapped electrons", "starting_structures": "95, of which 31 went to another place or bonding, 45 gave electrons to the conduction band and 1 trapped their charge elsewhere in the film", "hydrogen_is": "a hydroxyl", "hydrogen": [{"nearest_O_Å": 0.975, "next_O_Å": 1.82, "between_those_O_Å": 2.71, "nearest_O's_metals": "Ga at 1.97 Å (5 O), In at 2.15 Å (6 O)", "Bader_charge_e": 0.58}], "trapped_electrons": {"of_the_highest_filled_level": "In with 5 O has 18% (and gains 0.57 e), In with 5 O has 16% (and gains 0.50 e)", "closest_of_those_metals": "In–In at 2.81 Å, against 3.24 in the perfect film"}, "from_the_chosen_site_Å": 2.62, "film's_change": {"furthest_move": "O by 1.94 Å", "move_over_0.5_Å": "6 O, 1 In and 1 Ga", "bonds_broken": "4 In–O, 2 Ga–O and 2 Zn–O", "bonds_made": "1 In–O and 4 Zn–O"}, "atoms_within_3.5_Å_xyz": "H 0.00 0.00 0.00; O 0.26 0.91 0.22; O -0.06 -1.76 0.43; Zn 0.21 -1.60 -1.53; Zn 1.27 -0.93 1.62; O -2.32 0.22 -0.18; Ga -1.48 1.68 0.73; In 1.65 1.74 -1.20; O 1.75 -0.55 -2.15; In -2.32 -1.57 1.01; O -1.61 -0.38 2.76; O -1.38 -1.39 -2.73; O 1.69 0.51 2.93; O -0.33 2.82 1.95; O 0.30 1.98 -2.83; Ga -2.93 -0.54 -1.82", "H's_wavenumbers_cm⁻¹": [3488, 1020, 696], "trapped_electrons'_Kohn–Sham_level_eV": {"r²SCAN": -0.16, "HSE06": -0.72, "DD-PBE0": -1.56, "HISS": -1.22, "HSE06, relaxed": -0.84}, "of_which_the_images'_correction_in_r²SCAN_eV": 0.1, "relaxed_at_+1,_in_r²SCAN_at_the_lower_cutoff": {"over_the_form_given_at_+1_eV": 0.54, "film's_furthest_atom_from_its_first_place_Å": 1.86}}], "notes": ["At charge 0, in relaxed HSE06, the electrons lie in the conduction band, so there is no value.", "At charge 0, the program warns of gap_may_close in relaxed HSE06.", "At charge 0, relaxing in HSE06 led to another structure, with a move of 1.8 Å, so that has no value.", "In the second form at −1, in r²SCAN, the highest filled level lies over the conduction edge or within 0.3 eV of it, so in a larger cell the band may take its electrons.", "In the second form at −1, the film doesn't go back once the defect is undone, but in r²SCAN stays 0.50 eV over where it began."], "note_on_the_runs": "A run of rough relaxations has up to four, with the time of all and the steps of the longest.", "run_times": ["rough r²SCAN relaxations of a search, in our DFT code, 31 runs (168 to 169 atoms): 43 to 623 s each on 8 vCPUs (AMD EPYC).", "relaxations with a learned potential, and not DFT, 2 runs (169 atoms): 5 to 8 s each on one shared H100.", "rough r²SCAN relaxations of a search, in our DFT code, 29 runs (168 to 169 atoms): 107 to 1,527 s each on 4 vCPUs (AMD EPYC, Intel Xeon).", "r²SCAN relaxation and single point, in our DFT code, 7 runs (168 to 169 atoms): 132 to 477 s each on 8 vCPUs (AMD EPYC, Intel Xeon).", "single points in HSE06, DD-PBE0, HISS, with the search for lower states, in our DFT code, 2 runs (169 atoms): 48 to 49 s each on one H100.", "HSE06 relaxation and single point, in our DFT code, 2 runs (169 atoms): 28 to 29 s each on one H100.", "r²SCAN force constants by finite differences, in our DFT code, 3 runs (169 atoms): 218 to 848 s each on 8 vCPUs (AMD EPYC, Intel Xeon).", "single points in HSE06, DD-PBE0, HISS, with the search for lower states, in our DFT code, 3 runs (168 to 169 atoms): 38 to 74 s each on one H200.", "HSE06 relaxation and single point, in our DFT code, 3 runs (168 to 169 atoms): 21 to 145 s each on one H200.", "the molecule H₂ in each method, in our DFT code (2 atoms): 114 s on 8 vCPUs (AMD EPYC).", "r²SCAN relaxation and single point, in our DFT code (168 atoms): 13 s on one H200.", "single points in r²SCAN, HSE06, DD-PBE0, HISS, with the search for lower states, in our DFT code (168 atoms): 134 s on one H200.", "single points in HSE06, with the search for lower states, in our DFT code (168 atoms): 43 s on one H200."]}